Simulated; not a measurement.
{"fragment": "EtCpH", "formula": "C7H10", "abbreviations": {"EtCpH": "1-ethylcyclopentadiene, C7H10"}, "face": "IrSi(011)", "about": "Part of a network of reactions for the thermal atomic layer deposition of IrSi on itself. The slab was cut from the crystal at rev-vdW-DF2's lattice (a = 5.556, b = 3.295, c = 6.265 Å), and is 7.4 Å thick, with its lowest 50% of atoms held and Si outermost. In rev-vdW-DF2 it had the lowest surface energy, by only 1 to 3%, of 38 endings of 9 low-index faces that aren't polar, each in its smallest cell, at chemical potentials midway between those of the film's equilibria with its two neighbouring solids. In rev-vdW-DF2's tests of this slab with Cl, CO and an adatom, a finer k-mesh than the energies' moved an energy of adsorption by up to 0.03 eV (1.6%), and more held layers by 0.07 eV (4.1%), where the percentages are of those energies' mean size.", "method": "Plane-wave PAW DFT. rev-vdW-DF2 made the structures and vibrations, from starts that learned potentials proposed, and r²SCAN+rVV10, optB88-vdW and RPBE are single points on those structures. optB88-vdW is close kin to rev-vdW-DF2, so their agreement shows little, and RPBE has no dispersion, so it binds large fragments too weakly. A star marks what is adsorbed. Each fragment is alone in its cell on a clean face, where a film that grows is crowded and rough. Energies are electronic, with no zero-point energy unless they say so. The slab is Ir48Si48, with its lowest 48 atoms held, in a cell of 1.57 nm² by 25 Å, with a dipole correction. Its k-mesh is 2×2 shifted for structures and 2×2 shifted for energies, which are extrapolated from a Gaussian smearing of 0.2 eV. Each energy had a search for lower electronic states. rev-vdW-DF2's also tested for a magnet, and the other methods have spin only where it found one. Free molecules and solids were relaxed in rev-vdW-DF2 too, in cells and meshes of their own, and each method has one cutoff for them and the slab. Atoms count as bonded within 1.22 times the sum of their covalent radii plus 0.1 Å, and hollows of different stacking aren't told apart. Wavenumbers are with the slab held still, so by the reduced mass the stretch of a bond to one of its atoms is too low, by up to about half where that atom is much the lighter.", "search": "The learned potential PET-MAD relaxed 112 starts, which were made by docking it at random sites. It then tried 96 changes to the lowest. Another learned potential relaxed 144 more starts. DFT relaxed 4 of the proposed structures.", "known_errors": ["Against 9 binding energies of H, O and small molecules on Ru, Rh and Ir, derived from measurements, the mean absolute error was 0.33 eV (29% of the mean size) in rev-vdW-DF2, 0.49 (43%) in r²SCAN+rVV10, 0.33 (29%) in optB88-vdW and 0.29 (25%) in RPBE. In rev-vdW-DF2, all of them were too strong. RPBE's error is mostly that of NH₃ and two alkanes, which it binds too weakly or not at all. In rev-vdW-DF2, 7 differences between them of over 0.2 eV (0.61 on average) were 25% off, and 100% had the right sign. So rev-vdW-DF2 missed our pass mark (0.2 eV and 25%, with differences under 50% off and 85% right in sign). Trends between faces are barely tested. No measured case had a halogen, a precursor or a large ligand, or was on Mo or a compound.", "A random 75 early fragments were searched again, about three times as hard and from another seed. In rev-vdW-DF2 that found a state over 0.1 eV lower (3% of a mean formation energy) in 6 of them, by at most 0.8 eV. The larger ones among them had had about 50 to 65 starts on PET-MAD, where later ones have 112."], "first_starts_that_became_something_else_on_PET-MAD": {"cyclo[C(CH2CH3)CH2CHCCH]* + H*": 1}, "adsorption_energy_eV": {"reaction": "EtCpH(g) → EtCpH*", "rev-vdW-DF2": -1.99, "r²SCAN+rVV10": -2.37, "optB88-vdW": -1.88, "RPBE": -0.51, "range": "1.86 eV, 110% of their mean size (0.49 eV without RPBE)", "signs": "agree"}, "formation_energy_eV": {"reaction": "7 CH4(g) → EtCpH* + 9 H2(g)", "rev-vdW-DF2": 5.12, "r²SCAN+rVV10": 5.65, "optB88-vdW": 5.21, "RPBE": 7.44, "range": "2.32 eV, 40% of their mean size (0.53 eV without RPBE)", "signs": "agree"}, "desorption": {"about": "Whole, by detailed balance with an ideal gas, assuming that every collision sticks with no barrier, on 15 sites a nm². It may react sooner. The adsorbate's atoms vibrate harmonically on a rigid slab, with imaginary modes and those under 50 cm⁻¹ raised to that, which understates the entropy of what is loosely bound.", "°C": [200, 300, 400], "rev-vdW-DF2_zero_point_change_on_adsorbing_eV": 0.05, "free_energy_of_adsorption_at_10_Pa_eV": {"rev-vdW-DF2": [-0.49, -0.18, 0.12], "r²SCAN+rVV10": [-0.87, -0.56, -0.26], "optB88-vdW": [-0.37, -0.07, 0.23]}, "log10_rate_constant_per_s": {"rev-vdW-DF2": [-1.3, 2.3, 4.7], "r²SCAN+rVV10": [-5.3, -1.1, 1.9], "optB88-vdW": [-0.1, 3.3, 5.6], "range": [5.2, 4.4, 3.7]}, "unbound_at_this_structure_or_too_weakly_bound_for_a_rate_in": ["RPBE"]}, "in_rev-vdW-DF2": {"bonded": "C to 1 Si (×2); C to 1 Ir (×2)", "bonds_to_the_slab_Å": {"C8–Si(s)": [1.94], "C9–Ir(s)": [2.46], "C11–Ir(s)": [2.34], "C13–Si(s)": [1.91]}, "own_bonds_Å": {"C1–C5": 1.53, "C5–C8": 1.53, "C8–C9": 1.51, "C9–C11": 1.4, "C11–C13": 1.52, "C8–C15": 1.56, "C13–C15": 1.56}, "bader_charge_e": -1.11, "bader_charges_e": {"C1": 0.02, "C5": 0.06, "C8": -0.55, "C9": -0.11, "C11": -0.1, "C13": -0.6, "C15": 0.03}, "work_function_eV": {"clean": 4.95, "with_it": 4.53}, "d_band_centre_of_the_bonded_atoms_when_clean_eV": -2.14, "largest_move_of_a_slab_atom_Å": 0.23, "wavenumbers_cm-1": "57 85 134 146 181 230 253 272 311 377 404 489 580 655 733 764 779 811 875 899 908 936 965 999 1039 1053 1065 1099 1141 1179 1190 1242 1255 1304 1307 1363 1391 1417 1429 1444 1448 2887 2900 2918 2932 2972 2979 2985 3009 3074 3088", "poses_and_their_eV_above_it_on_the_structures_mesh": [["C to 1 Si (×2); C to 1 Ir (×2)", 0.0], ["C to 1 Si (×2); C to 1 Ir (×2)", 0.03], ["C to 1 Si (×2); C to 1 Ir (×2)", 0.06], ["C to 1 Ir; C to 1 Si", 0.43]], "structure_Å": "C1 0.00 0.00 3.24; H2 -0.27 -0.78 3.97; H3 0.92 0.49 3.59; H4 0.24 -0.50 2.28; C5 -1.14 1.00 3.05; H6 -1.39 1.47 4.02; H7 -2.05 0.47 2.71; C8 -0.80 2.11 2.05; C9 -1.94 3.04 1.71; H10 -2.99 2.74 1.74; C11 -1.50 4.37 1.59; H12 -2.17 5.23 1.61; C13 -0.03 4.49 1.94; H14 0.19 5.30 2.65; C15 0.33 3.08 2.49; H16 0.33 3.12 3.59; H17 1.33 2.74 2.17; Si(s) -0.66 1.53 0.20; Ir(s) -1.56 3.67 -0.65; Si(s) 0.61 4.82 0.16"}, "run_times": ["a search for a fragment's poses with the learned potential PET-MAD (113 atoms): 606 s on 16 vCPUs (AMD EPYC).", "relaxations with a learned potential, and not DFT (113 atoms): 28 s on one shared H100.", "rev-vdW-DF2 relaxation of a slab, 5 runs (96 to 113 atoms): 55 to 656 s each on 16 vCPUs (AMD EPYC, Intel Xeon).", "rev-vdW-DF2 single point on a slab, with a search for lower electronic states, 3 runs (96 to 113 atoms): 29 to 273 s each on 16 vCPUs (AMD EPYC).", "r²SCAN+rVV10 single point on a slab, with a search for lower electronic states, 2 runs (96 to 113 atoms): 116 to 161 s each on 16 vCPUs (AMD EPYC).", "optB88-vdW single point on a slab, with a search for lower electronic states, 2 runs (96 to 113 atoms): 31 to 48 s each on 16 vCPUs (AMD EPYC).", "RPBE single point on a slab, with a search for lower electronic states, 2 runs (96 to 113 atoms): 21 to 34 s each on 16 vCPUs (AMD EPYC).", "rev-vdW-DF2 force constants of an adsorbate by finite differences in the DFT code, 3 runs (113 atoms): 545 to 1,374 s each on 16 vCPUs (AMD EPYC, Intel Xeon)."]}